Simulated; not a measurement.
{"property": "binding of a point defect to a dislocation", "host": "GaN", "host_structure": "wurtzite", "dislocation": "threading screw (c-type) dislocation", "burgers_vector": "[0001], 5.18 Å long", "line": "[0001]", "form": "a bonding that the learned potential proposed", "defect": "interstitial Na", "series": ["Interstitials at the threading screw (c-type) dislocation in GaN, by defect", "Interstitial Na at the dislocations of GaN, by dislocation"], "definition": "The defect's energy in the perfect crystal less that at its best place found at the core, each over the same cell without it, so that a positive value means attraction. The defect is defined by the atoms added and removed, and may take any shape. The main value has the Fermi level at the middle of each method's own gap, and on each side the charge that HSE06 makes stable there, among those found. The cores' own bands keep their filling.", "cell": "A periodic cell of 672 atoms, 10.4 Å long along the line, has two straight dislocations of opposite sign. Each lies 18 Å from the nearest other, and the cell was strained to cancel its mean stress, except along the line. One dislocation takes the defect.", "method": "Plane-wave PAW DFT in our DFT code, at 0 K, with no vibrations or spin–orbit coupling. Every run has a cutoff of 330 eV (the middle of its fade, and below the program's default for many elements) and Gaussian smearing of 0.01 eV. r²SCAN relaxed the structures, at its own lattice. The values in HSE06 and a dielectric-dependent r²SCAN hybrid (18.4% exact exchange, which is 1/ε∞ in r²SCAN) are single points on those. Each supercell's energy follows our DFT code's search for lower electronic states, magnetic ones included. The reference is a perfect supercell of 672 atoms with the same length along the line. Forces are under 0.02 eV/Å, at the k-point (¼, ¼, ¼). Charged cells have Kumagai and Oba's correction, with r²SCAN's static permittivity (a mean of 9.9), and the two cells are aligned by the potential at the atoms farthest from the cores. A charge counts only where our own test finds its carriers bound to the defect, and not spread through the cell or along a core. A carrier that only a hybrid's own relaxation would trap is missed.", "search": "At the core the learned potential PET-MAD made 96 relaxations, from unlike hollows and other places and from random leaps. At each charge of the main search another learned potential relaxed 76 starts. In 192 more in all, the interstitial had changed places with a near atom. DFT relaxed 24 structures: the lowest of those, and at other charges its own lowest and some with a bond opened. The perfect crystal was searched likewise, with 2 in DFT.", "known_errors": "This kind of calculation missed its small check against measurements. In Si, r²SCAN binds neutral O 44% and neutral B 90% more strongly than measured, and neutral Au 53% more weakly, though measurements average over sites. A weaker check of sites, mostly against images of nitride alloys, passed with 9 of 10: in eight cases in GaN, AlN and diamond (four from one experiment) r²SCAN puts the solute on the observed side of the core, as its size alone would, and in GaN it picks the dislocation that gathers more Al, but not the one that gathers more Mg. Binding energies in other hosts, and the charge levels, are unchecked. In 15 repeats, a cell with 1.8 times the atoms changed r²SCAN's binding by 0.025 eV (3%) on average, and by up to 0.08 eV (20%) for a charged dopant in GaAs. In 5, a longer line changed it by 0.016 eV (1%) on average. In 29 random cases, two searches from different seeds, one twice as wide and neither with exchanges of atoms, gave main values within 0.05 eV in 25. For a vacancy and an interstitial in SiC they differed by 0.6 and 0.7 eV (19 and 66%). In 6 cases the energy at some charge differed by over 0.1 eV, so the other charges and the levels are less sure. On 67 bindings in 14 semiconductors, r²SCAN in VASP differed by 0.024 eV (2%) on average, and at most by 0.18 eV (43%), for Cu in InP. That leaves out five in which VASP ended in another spin state, and those in which it gave no value. In 58 tests of r²SCAN, PBEsol and RPBE on small cells, these settings gave forces within 0.5% of those at 600 eV with the default cores.", "charge": {"at_the_core": 1, "in_the_perfect_crystal": 1}, "binding_energy_eV": {"r²SCAN": 1.66, "HSE06": 1.71, "dielectric-dependent r²SCAN hybrid": 1.81}, "agreement": "All find attraction. They span 0.15 eV, or 9% of their mean size.", "by_charge": {"+3": {"r²SCAN at the core": "leaves holes in a band", "r²SCAN in the perfect crystal": "not calculated"}, "+2": {"r²SCAN at the core": "leaves holes in a band", "r²SCAN in the perfect crystal": "not calculated"}, "+1": {"r²SCAN at the core": "4 N + 2 Ga at 2.08–2.49 Å, 0.0 μB", "r²SCAN in the perfect crystal": "6 N + 6 Ga at 2.13–2.57 Å, 0.0 μB", "binding_eV": {"r²SCAN": 1.66, "HSE06": 1.71}}, "0": {"r²SCAN at the core": "3 N + 4 Ga at 2.14–2.59 Å, 1.0 μB", "r²SCAN in the perfect crystal": "leaves electrons in a band"}, "−1": {"r²SCAN at the core": "3 N + 4 Ga at 2.15–2.65 Å, 0.0 μB", "r²SCAN in the perfect crystal": "not calculated"}, "−2": {"r²SCAN at the core": "4 N + 4 Ga at 2.17–2.66 Å, 1.0 μB, but not stable while the clean core is neutral, so the core itself may hold these carriers", "r²SCAN in the perfect crystal": "not calculated"}, "−3": {"r²SCAN at the core": "4 N + 5 Ga at 2.22–2.74 Å, 0.0 μB, but not stable while the clean core is neutral, so the core itself may hold these carriers", "r²SCAN in the perfect crystal": "not calculated"}}, "charge_levels": {"about": "Transitions between the charges that count, in eV above the perfect crystal's valence edge, so with no shallow, hydrogen-like ones. HSE06 has only the charges that r²SCAN makes stable in or near its gap, at the core or in the crystal. The core's are given only within the window in which the clean core stays neutral, as judged by the clean array's bands and by opening a bond to trap two carriers, with like trials of one.", "r²SCAN": {"crystal's_gap": 2.37, "in_the_perfect_crystal": "none found", "window": [1.02, 2.25], "at_the_core": {"+1/−1": 1.63}, "binding_eV_with_the_Fermi_level_at_the_window's_ends": [1.66, 2.9]}, "HSE06": {"crystal's_gap": 3.21, "in_the_perfect_crystal": "none found", "window": [1.36, 3.07], "at_the_core": {"+1/−1": 2.18}, "binding_eV_with_the_Fermi_level_at_the_window's_ends": [1.71, 3.49]}}, "by_place": {"about": "r²SCAN's binding at each unlike place that it relaxed, with the charge +1 there and in the perfect crystal.", "columns": ["x from the core's middle (Å)", "y", "the clean site's volume (% over the crystal's)", "nearest atoms", "binding (eV)"], "rows": [[0.7, 0.9, 3.5, "4 N + 2 Ga at 2.08–2.49 Å", 1.66], [2.8, 0.8, 0.5, "3 N + 4 Ga at 2.12–2.63 Å", 1.15], [1.6, -1.0, 0.6, "4 N + 3 Ga at 2.10–2.59 Å", 0.89]]}, "structures_in_r²SCAN": {"about": "Of the main states. Atoms are given in Å from the guest, with z along the line, and at the core y normal to {1-100}. The crystal's nearest neighbours are 1.95 Å apart. An interstitial's clean site is the six nearest atoms of the clean cell. A Löwdin charge depends on its basis, and suits only a comparison of the two places.", "clean_core": {"period_ang": 5.18, "in_5.18_ang_of_line": {"rings_of_3_4_5_or_7_atoms": {"4": 2, "7": 12}, "atoms_without_their_four_usual_neighbours": {"Ga bonded to 1 Ga and 3 N": 2, "N bonded to 3 Ga and 1 N": 2}}, "shortest_and_longest_bonds_ang": {"Ga–N": [1.88, 2.18], "Ga–Ga": [2.25, 2.25], "N–N": [1.48, 1.48]}, "least_and_greatest_bond_angle_deg": [73, 135]}, "at_the_core": {"ang_from_the_core's_middle": 1.2, "clean_site's_Voronoi_volume_percent_over_the_crystal's": 3.5, "electron's_potential_energy_at_the_clean_site_over_the_far_atoms'_eV": -0.04, "nearest_atoms": "4 N + 2 Ga at 2.08–2.49 Å", "host_atoms_that_moved_over_0.3_bonds": 2, "Lowdin_charge_e": 0.84, "moment_added_to_the_cell_muB": 0.0, "charge_correction_eV": 0.05, "atoms": ["Na 0.00 0.00 0.00", "N 1.09 -1.21 -1.29", "N -0.66 -1.35 1.61", "N -0.60 2.24 0.27", "N -1.97 -0.70 1.25", "Ga 1.20 2.05 0.69", "Ga -2.27 -0.70 -0.76", "Ga -0.58 -1.98 -1.69", "Ga 1.26 -0.48 2.32", "Ga -0.50 2.13 -1.73", "Ga -2.15 1.21 1.49", "N 1.06 1.43 2.42", "N -2.17 1.15 -1.76", "Ga 2.70 -1.69 -0.62", "N 2.66 -1.42 1.38", "N 1.06 1.25 -2.89", "Ga 1.17 -0.69 -3.05", "Ga -0.46 -3.30 1.07"]}, "in_the_perfect_crystal": {"nearest_atoms": "6 N + 6 Ga at 2.13–2.57 Å", "host_atoms_that_moved_over_0.3_bonds": 0, "Lowdin_charge_e": 0.87, "moment_added_to_the_cell_muB": 0.0, "charge_correction_eV": 0.06, "atoms": ["Na 0.00 0.00 0.00", "N 0.00 1.87 1.02", "N 1.62 -0.94 1.02", "N -1.62 -0.94 1.02", "Ga 1.76 -1.02 -1.03", "Ga 0.00 2.03 -1.03", "Ga -1.76 -1.02 -1.03", "N 1.58 0.91 -1.55", "N -1.58 0.91 -1.55", "N 0.00 -1.82 -1.55", "Ga -1.66 0.96 1.72", "Ga 1.66 0.96 1.72", "Ga 0.00 -1.91 1.72"]}}, "run_times": ["r²SCAN relaxation of the host alone in the dipole's cell, with a search for lower electronic states, in our DFT code (672 atoms): 733 s on 32 vCPUs (AMD EPYC).", "a search of a defect's sites and shapes, with the learned potential PET-MAD, 2 runs (672 atoms): 266 to 630 s each on 16 vCPUs (AMD EPYC, Intel Xeon).", "r²SCAN relaxation of the defect in the dipole's cell, with a search for lower electronic states, in our DFT code, 24 runs (673 atoms): 38 to 523 s each on one H100.", "relaxations with a learned potential, and not DFT, 15 runs (673 atoms): 7 to 39 s each on one shared H100.", "r²SCAN relaxation of the host after the guest has left, in the dipole's cell, with a search for lower electronic states, in our DFT code, 10 runs (672 atoms): 41 to 76 s each on one H100.", "HSE06 single point of the defect in the dipole's cell, with a search for lower electronic states, in our DFT code, 3 runs (673 atoms): 85 to 89 s each on one H100.", "HSE06 single point of the host alone in the dipole's cell, with a search for lower electronic states, in our DFT code (672 atoms): 83 s on one H200.", "r²SCAN relaxation of carriers that the clean core traps, in the dipole's cell, with a search for lower electronic states, in our DFT code, 8 runs (672 atoms): 875 to 9,835 s each on 32 vCPUs (AMD EPYC, AMD EPYC 9755, Intel Xeon).", "HSE06 single point of carriers that the clean core traps, in the dipole's cell, with a search for lower electronic states, in our DFT code (672 atoms): 83 s on one H200.", "HSE06 single point of carriers that the clean core traps, in the dipole's cell, with a search for lower electronic states, in our DFT code, which lacked memory, which ended unfinished, 2 runs: 1,740 to 2,451 s each on 60 vCPUs (AMD EPYC).", "HSE06 single point of carriers that the clean core traps, in the dipole's cell, with a search for lower electronic states, in our DFT code, 2 runs (672 atoms): 4,085 to 4,305 s each on 32 vCPUs (Intel Xeon).", "dielectric-dependent r²SCAN hybrid single point of the defect in the dipole's cell, with a search for lower electronic states, in our DFT code (673 atoms): 108 s on one H100.", "dielectric-dependent r²SCAN hybrid single point of the host alone in the dipole's cell, with a search for lower electronic states, in our DFT code (672 atoms): 111 s on one H100.", "r²SCAN relaxation of the host alone in the perfect supercell, with a search for lower electronic states, in our DFT code (672 atoms): 531 s on 32 vCPUs (AMD EPYC).", "r²SCAN relaxation of the defect in the perfect supercell, with a search for lower electronic states, in our DFT code, 2 runs (673 atoms): 45 to 49 s each on one H100.", "HSE06 single point of the defect in the perfect supercell, with a search for lower electronic states, in our DFT code (673 atoms): 85 s on one H100.", "HSE06 single point of the host alone in the perfect supercell, with a search for lower electronic states, in our DFT code (672 atoms): 81 s on one H100.", "dielectric-dependent r²SCAN hybrid single point of the defect in the perfect supercell, with a search for lower electronic states, in our DFT code (673 atoms): 107 s on one H100.", "dielectric-dependent r²SCAN hybrid single point of the host alone in the perfect supercell, with a search for lower electronic states, in our DFT code (672 atoms): 99 s on one H200."]}